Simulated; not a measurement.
{"formula": "Pd3AgBi", "space_group": "P2_1/m", "property": "orbital make-up of the electronic states", "method": {"name": "r²SCAN, with Löwdin's projections of the states", "program": "our DFT code", "known_error": "In our tests on 61 crystals, our DFT code and VASP agreed within 0.05 eV on a centre and 1 point on a share nine times in ten, but another choice of orbitals often changes a share by 10 to 60% of itself, and typically moves a centre by 0.1 eV, or by 0.3 for an early metal's d and 0.7 for a metal's p."}, "notes": ["Our DFT code projects the states on free atoms' orbitals, made orthogonal by Löwdin's method, and our own script averages over energy, so counts and shares are approximate.", "A shell's centre is the mean energy of the middle 80% of its filled states, over all its element's atoms, and its marks are the means around their 10% and 90% points. Its count includes its share of the bonds, so a formally empty shell has one too.", "Energies are from the Fermi level, and states are counted down to −12 eV, or −17 for Bi 6s and Bi 6p. A shell may have gaps between its marks, so its centre is a mean and needn't be a level. Weight in a distant band can pull a mark far out, and the centre too.", "Densities of states are of both spins, and are converged to about 5%, except beside narrow peaks and in dips. Those at the Fermi level are averaged over about 0.1 eV, so beside a steep edge they take in its tail.", "The rest of the states lies in shells that aren't named, such as most elements' outer s, or in no orbital, as between the atoms. Most metals' empty p shells aren't projected on, so their neighbours' counts and shares take in part of that weight.", "These states are calculated without spin–orbit coupling, which would split Bi 6p."], "structure": {"cell": {"a": 5.114, "b": 4.671, "c": 7.645, "beta": 108.5}, "sites": [["Pd", "2e", 0.0346, 0.25, 0.3974], ["Pd", "2e", 0.4283, 0.25, 0.2004], ["Pd", "2e", 0.8364, 0.25, 0.9951], ["Ag", "2e", 0.6321, 0.25, 0.5873], ["Bi", "2e", 0.2312, 0.25, 0.8016]], "relaxed_in": "r²SCAN", "starting_structure": "a calculated one from the Alexandria database"}, "values": {"filled_shells": {"Pd 4d": {"electrons_per_atom": 9.4, "centre_eV": -2.5, "lower_mark_eV": -4.5, "upper_mark_eV": -1.0}, "Ag 4d": {"electrons_per_atom": 9.8, "centre_eV": -4.66, "lower_mark_eV": -5.6, "upper_mark_eV": -2.7}, "Bi 6s": {"electrons_per_atom": 1.8, "centre_eV": -11.19, "lower_mark_eV": -12.3, "upper_mark_eV": -2.7}, "Bi 6p": {"electrons_per_atom": 3.1, "centre_eV": -4.12, "lower_mark_eV": -6.0, "upper_mark_eV": -0.8}}, "states_at_the_fermi_level_per_eV_per_atom": 0.43, "mean_states_per_eV_per_atom_in_ranges_from_the_fermi_level": {"−1.5 to 0 eV": 1.02, "−0.3 to 0 eV": 0.43, "0 to 0.3 eV": 0.39, "0 to 1.5 eV": 0.33}, "shares_at_the_fermi_level_percent": {"Pd 4d": 48, "Bi 6p": 23, "Bi 6s": 4, "Ag 4d": 3, "the rest": 22}, "states_at_the_fermi_level_per_eV_per_atom_of_its_element": {"Pd 4d": 0.34, "Ag 4d": 0.053, "Bi 6s": 0.095, "Bi 6p": 0.5}}, "ground_state": {"method": "r²SCAN", "program": "our DFT code", "energy_above_hull_meV_per_atom": 24, "magnetic_order": "none"}, "notes_on_the_results": {"notes": ["Within 1.5 eV of the Fermi level the density of states, per eV and atom and averaged over about 0.1 eV, is highest (1.90) at −1.05 eV. Within 1.5 eV of the Fermi level it is lowest (0.27) at +1.45 eV."]}, "run_times": {"this_property": ["Our DFT code, r²SCAN single point with density of states (10 atoms, 320 k-points, 1,764-point k-mesh for the density of states): 46 s on 16 vCPUs (AMD EPYC)."]}}